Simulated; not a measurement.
{"material": "amorphous Ta₀.₆Al₀.₄O₂.₁ on InGaAs₂", "family": "amorphous insulators on silicon, germanium and other cubic channels", "design": {"channel": "InGaAs2", "host": "Ta", "guest": "Al", "share": 0.4, "nitrogen": 0}, "what": "one periodic stack of amorphous Ta₀.₆Al₀.₄O₂.₁ and InGaAs₂(001), with two interfaces", "formula": "Al19Ga24In24Ta29As40O113", "method": "A stack is periodic, with two abrupt interfaces on InGaAs₂(001), and has no native oxide, interlayer, hydrogen or fixed charge. Both of the channel's faces end in Ga and In. The insulator has just enough extra anions to take the electrons of the faces' cut bonds. The channel is an unstrained, ordered cell of eight atoms, and not a random alloy. The insulator was melted and quenched between the faces by the learned potential PET-MAD, with every mass set to 25 u, under restraints that keep the channel whole, its back bonds free of anions, the anions apart and the film unpolarised. Then r²SCAN relaxed it for up to about eight steps at one k-point, with the channel's inner planes held, and lined up the two sides by the potentials at their atoms. The insulator's edges are medians over 6 cells of the glass alone, which PET-MAD quenched and r²SCAN relaxed. They are from PBE0 with 1/ε∞ of exact exchange, in one snapshot of PET-MAD's zero-point and 300 K vibrations. The channel's edges are HSE06's at r²SCAN's lattice, with the valence edge raised as spin–orbit coupling raises r²SCAN's. The code is our DFT code, but for the channel's lattice and spin–orbit shift and the glass's ε∞, which are VASP's.", "check_against_measurements": {"summary": "This method failed its check, against internal photoemission from one group on 12 channels and photoemission from seven groups on silicon. Between channels, a change in the insulator's conduction edge over the channel's valence edge was 0.68 eV off (root mean square), where 0.5 was allowed and predicting no change gives 0.70. A change of insulator was 0.69 eV off for electrons, against 0.64, and 0.87 for holes, against 0.92. Without silica, both were about twice as far off as predicting no change. Against internal photoemission, the conduction edges of insulators other than silica lay 0.5 eV too low on silicon, on average, and 0.5 eV too high on germanium. Barriers for holes were 0.7 eV too high on average, and Al₂O₃'s and HfO₂'s on silicon 0.9 to 2.3 eV too high. Nine of the alloy channels weren't compared, SiGe among them. The channel's gap, which the barrier for electrons subtracts, is unchecked, as are the density, the permittivity and the bonds.", "properties": {}}, "caveats": ["The potential feels no long-range field, and it sets where the ions near the interface end up, and so the interface's dipole. Melting eight pairs again in r²SCAN moved their mean barriers by up to 0.7 eV, and the standard errors leave that out.", "A stack has a gap if r²SCAN gives it over 0.3 eV at its one k-point. The others are averaged in, and the mean is unsound if they are the majority.", "By our own rule, a cell is partly crystallised if its cations' strongest Bragg peak is over half a perfect crystal's. Glassy ones have 0.15 to 0.4 of it, and some lie between.", "The hybrid's gaps of these glasses can miss those of real films by about 2 eV either way. Silica's is 9.9 eV against a measured 8.9 (Afanas'ev and Stesmans, 2000)."], "this_stack": {"electron_barrier_ev": 2.094, "hole_barrier_ev": 3.756, "r2scan_gap_at_one_k_point_ev": 1.273}, "mean_of_all_stacks": {"electron_barrier_ev": 2.43, "hole_barrier_ev": 3.416, "percent_with_a_gap": 100.0}, "partly_crystallised": false, "strongest_bragg_peak_of_the_cations": 0.152, "mean_atom_of_the_channel_faces": {"bonds_to_insulator_anions": 2.375, "bonds_to_insulator_cations": 0.25, "bonds_along_the_face": 0.0, "share_with_under_four_bonds": 0.0}, "largest_force_left_ev_angstrom": 0.106, "quench_ps": 14.1, "structure_from_learned_potential": {"lattice_angstrom": [[11.782, 0.0, 0.0], [0.0, 11.782, 0.0], [0.0, 0.0, 31.903]], "sites_fractional": [["Ga", 0.9744, 0.9785, 0.4614], ["In", 0.2445, 0.2909, 0.4688], ["Ga", 0.001, 0.5442, 0.4543], ["In", 0.2618, 0.7486, 0.4693], ["Ga", 0.4676, 0.0044, 0.4624], ["In", 0.7766, 0.2574, 0.4631], ["Ga", 0.4977, 0.4864, 0.4579], ["In", 0.7262, 0.7813, 0.4656], ["As", 0.1059, 0.3912, 0.4161], ["As", 0.3741, 0.1489, 0.42], ["As", 0.1215, 0.8745, 0.4209], ["As", 0.3846, 0.6257, 0.4171], ["As", 0.6284, 0.3751, 0.4146], ["As", 0.8865, 0.1208, 0.4137], ["As", 0.5961, 0.8899, 0.4152], ["As", 0.864, 0.6514, 0.4143], ["Ga", 0.0029, 0.2512, 0.3699], ["In", 0.2504, 0.0069, 0.3729], ["Ga", 0.0022, 0.7567, 0.3709], ["In", 0.2496, 0.5021, 0.3693], ["Ga", 0.5054, 0.2514, 0.3711], ["In", 0.7474, 0.9998, 0.369], ["Ga", 0.4968, 0.7498, 0.3695], ["In", 0.7525, 0.5056, 0.3687], ["As", 0.1151, 0.125, 0.3231], ["As", 0.385, 0.375, 0.3231], ["As", 0.1151, 0.625, 0.3231], ["As", 0.385, 0.875, 0.3231], ["As", 0.6151, 0.125, 0.3231], ["As", 0.885, 0.375, 0.3231], ["As", 0.6151, 0.625, 0.3231], ["As", 0.885, 0.875, 0.3231], ["Ga", 0.0, 0.0, 0.277], ["In", 0.25, 0.25, 0.277], ["Ga", 0.0, 0.5, 0.277], ["In", 0.25, 0.75, 0.277], ["Ga", 0.5, 0.0, 0.277], ["In", 0.75, 0.25, 0.277], ["Ga", 0.5, 0.5, 0.277], ["In", 0.75, 0.75, 0.277], ["As", 0.1151, 0.375, 0.2308], ["As", 0.385, 0.125, 0.2308], ["As", 0.1151, 0.875, 0.2308], ["As", 0.385, 0.625, 0.2308], ["As", 0.6151, 0.375, 0.2308], ["As", 0.885, 0.125, 0.2308], ["As", 0.6151, 0.875, 0.2308], ["As", 0.885, 0.625, 0.2308], ["Ga", 0.0, 0.25, 0.1846], ["In", 0.25, 0.0, 0.1846], ["Ga", 0.0, 0.75, 0.1846], ["In", 0.25, 0.5, 0.1846], ["Ga", 0.5, 0.25, 0.1846], ["In", 0.75, 0.0, 0.1846], ["Ga", 0.5, 0.75, 0.1846], ["In", 0.75, 0.5, 0.1846], ["As", 0.1151, 0.125, 0.1385], ["As", 0.385, 0.375, 0.1385], ["As", 0.1151, 0.625, 0.1385], ["As", 0.385, 0.875, 0.1385], ["As", 0.6151, 0.125, 0.1385], ["As", 0.885, 0.375, 0.1385], ["As", 0.6151, 0.625, 0.1385], ["As", 0.885, 0.875, 0.1385], ["Ga", 0.0048, 0.9972, 0.0897], ["In", 0.2531, 0.2456, 0.0959], ["Ga", 0.0089, 0.4985, 0.0897], ["In", 0.247, 0.7531, 0.0924], ["Ga", 0.5002, 0.0004, 0.095], ["In", 0.7443, 0.2541, 0.0924], ["Ga", 0.5109, 0.4939, 0.0929], ["In", 0.761, 0.7362, 0.0904], ["As", 0.1502, 0.3888, 0.0496], ["As", 0.38, 0.1179, 0.0499], ["As", 0.1081, 0.8578, 0.0446], ["As", 0.3985, 0.6305, 0.0498], ["As", 0.6302, 0.3876, 0.0424], ["As", 0.8886, 0.14, 0.0482], ["As", 0.6274, 0.882, 0.0519], ["As", 0.8926, 0.6168, 0.0325], ["Ga", 0.0513, 0.2491, 0.008], ["In", 0.2433, 0.9914, 0.0019], ["Ga", 0.9449, 0.7538, 0.9733], ["In", 0.3, 0.506, 0.995], ["Ga", 0.5012, 0.2514, 0.0114], ["In", 0.7668, 0.9984, 0.0032], ["Ga", 0.4991, 0.7738, 0.0083], ["In", 0.8204, 0.4496, 0.981], ["O", 0.6612, 0.1159, 0.6562], ["O", 0.5139, 0.0451, 0.5187], ["O", 0.0433, 0.0522, 0.7068], ["O", 0.9068, 0.4969, 0.497], ["Al", 0.8486, 0.9376, 0.7659], ["Al", 0.6667, 0.7946, 0.9353], ["O", 0.3253, 0.6411, 0.9462], ["O", 0.1123, 0.5513, 0.8827], ["Al", 0.9846, 0.3117, 0.8079], ["O", 0.3892, 0.4041, 0.4905], ["O", 0.9956, 0.776, 0.5477], ["O", 0.1429, 0.8192, 0.8229], ["O", 0.1343, 0.9556, 0.9383], ["O", 0.4009, 0.8842, 0.9728], ["O", 0.7274, 0.6281, 0.6716], ["Ta", 0.9855, 0.4428, 0.66], ["O", 0.2242, 0.5751, 0.8022], ["O", 0.3092, 0.5654, 0.7238], ["Ta", 0.5013, 0.0184, 0.9437], ["O", 0.2108, 0.656, 0.6187], ["O", 0.919, 0.9092, 0.9825], ["O", 0.1425, 0.1426, 0.481], ["Ta", 0.1019, 0.205, 0.7177], ["Ta", 0.5859, 0.9277, 0.8511], ["O", 0.7109, 0.8711, 0.6544], ["Ta", 0.6594, 0.322, 0.8935], ["O", 0.1531, 0.1384, 0.5778], ["Ta", 0.6486, 0.2753, 0.6689], ["O", 0.2987, 0.7908, 0.6849], ["O", 0.6061, 0.6532, 0.6073], ["Al", 0.911, 0.8925, 0.5388], ["O", 0.4787, 0.8892, 0.7311], ["O", 0.8085, 0.8096, 0.7912], ["O", 0.1551, 0.1317, 0.7733], ["O", 0.6973, 0.3555, 0.9477], ["O", 0.4792, 0.8742, 0.898], ["O", 0.4681, 0.0209, 0.8246], ["O", 0.0288, 0.6364, 0.7955], ["O", 0.5638, 0.9551, 0.5919], ["O", 0.3969, 0.3405, 0.9745], ["O", 0.0131, 0.2873, 0.7536], ["O", 0.3261, 0.964, 0.5733], ["Ta", 0.3894, 0.2441, 0.7289], ["O", 0.9831, 0.9615, 0.787], ["Ta", 0.2351, 0.6421, 0.6801], ["O", 0.2887, 0.4652, 0.5697], ["O", 0.8918, 0.4473, 0.7068], ["O", 0.7842, 0.2219, 0.8814], ["O", 0.05, 0.5424, 0.5562], ["O", 0.0338, 0.2894, 0.891], ["O", 0.1779, 0.155, 0.6537], ["O", 0.0676, 0.7369, 0.9371], ["Ta", 0.4679, 0.1756, 0.8414], ["O", 0.7586, 0.6236, 0.549], ["O", 0.2176, 0.9065, 0.7545], ["Al", 0.0114, 0.0167, 0.962], ["O", 0.549, 0.0764, 0.8922], ["O", 0.8461, 0.6496, 0.8507], ["O", 0.4015, 0.6065, 0.6433], ["Al", 0.8387, 0.7714, 0.882], ["O", 0.2432, 0.6911, 0.5379], ["O", 0.5629, 0.1298, 0.9791], ["O", 0.7755, 0.3031, 0.6356], ["O", 0.3548, 0.1052, 0.9437], ["O", 0.9297, 0.0901, 0.928], ["O", 0.6356, 0.224, 0.4933], ["Ta", 0.5689, 0.589, 0.6582], ["Al", 0.4188, 0.3989, 0.5453], ["O", 0.9388, 0.7956, 0.6477], ["O", 0.6231, 0.2327, 0.8304], ["Al", 0.5805, 0.1791, 0.5393], ["O", 0.5456, 0.7231, 0.9545], ["O", 0.3447, 0.087, 0.7301], ["O", 0.948, 0.4499, 0.8313], ["O", 0.8217, 0.3087, 0.7899], ["Ta", 0.2267, 0.0327, 0.616], ["Ta", 0.0461, 0.1758, 0.5255], ["O", 0.5783, 0.8228, 0.8054], ["O", 0.9384, 0.1732, 0.8319], ["O", 0.8042, 0.9303, 0.5746], ["Ta", 0.3144, 0.2637, 0.9311], ["O", 0.0983, 0.375, 0.6129], ["O", 0.7756, 0.5359, 0.7742], ["Al", 0.1436, 0.4278, 0.565], ["Ta", 0.4595, 0.9074, 0.5487], ["O", 0.1477, 0.5225, 0.961], ["O", 0.7109, 0.0198, 0.8409], ["O", 0.3157, 0.2066, 0.8655], ["O", 0.3646, 0.4131, 0.8235], ["O", 0.1315, 0.367, 0.8187], ["O", 0.9134, 0.4872, 0.9181], ["O", 0.5837, 0.4338, 0.6562], ["O", 0.8574, 0.8847, 0.4859], ["Al", 0.0907, 0.5179, 0.8281], ["O", 0.2439, 0.3858, 0.8988], ["O", 0.5424, 0.6721, 0.712], ["O", 0.1417, 0.3232, 0.5267], ["Ta", 0.4998, 0.7458, 0.7621], ["Al", 0.2547, 0.3378, 0.8462], ["O", 0.5844, 0.5826, 0.4923], ["O", 0.9047, 0.5116, 0.6166], ["O", 0.476, 0.535, 0.5603], ["Ta", 0.1176, 0.8702, 0.8887], ["Ta", 0.1817, 0.7218, 0.7782], ["O", 0.4413, 0.3972, 0.744], ["O", 0.7835, 0.0722, 0.769], ["O", 0.7009, 0.147, 0.5746], ["Ta", 0.1302, 0.9915, 0.797], ["O", 0.2397, 0.2935, 0.7179], ["O", 0.4978, 0.2905, 0.8938], ["Ta", 0.8679, 0.6612, 0.7838], ["O", 0.6988, 0.3146, 0.7212], ["Al", 0.1817, 0.6413, 0.9241], ["O", 0.8852, 0.6941, 0.727], ["Al", 0.3931, 0.7715, 0.929], ["Ta", 0.7073, 0.9994, 0.6143], ["Ta", 0.0662, 0.4141, 0.9253], ["O", 0.3419, 0.9965, 0.656], ["O", 0.4813, 0.2743, 0.5604], ["O", 0.9609, 0.8543, 0.8785], ["O", 0.9193, 0.239, 0.5018], ["O", 0.504, 0.5963, 0.7906], ["Ta", 0.3779, 0.5086, 0.7775], ["O", 0.7107, 0.4534, 0.869], ["O", 0.1096, 0.9377, 0.6314], ["Al", 0.9313, 0.1838, 0.8886], ["O", 0.2524, 0.7775, 0.8972], ["Al", 0.0901, 0.6743, 0.5333], ["O", 0.8763, 0.0448, 0.6393], ["O", 0.6481, 0.9349, 0.9556], ["O", 0.4254, 0.2171, 0.7882], ["Al", 0.0747, 0.2282, 0.6195], ["O", 0.1479, 0.0084, 0.8563], ["O", 0.3465, 0.7432, 0.7763], ["O", 0.7971, 0.3786, 0.557], ["Al", 0.8509, 0.5074, 0.8677], ["O", 0.9719, 0.3497, 0.9726], ["O", 0.9557, 0.21, 0.5844], ["O", 0.6122, 0.8017, 0.5231], ["O", 0.3899, 0.8826, 0.4921], ["O", 0.1321, 0.7125, 0.7232], ["Al", 0.8103, 0.2502, 0.5854], ["O", 0.0116, 0.2754, 0.6713], ["O", 0.1047, 0.5355, 0.6766], ["O", 0.4428, 0.746, 0.5664], ["Ta", 0.9725, 0.9561, 0.6671], ["Ta", 0.8735, 0.5129, 0.5541], ["O", 0.1043, 0.6425, 0.4791], ["O", 0.4849, 0.2383, 0.6837], ["Ta", 0.8112, 0.7612, 0.6786], ["O", 0.8657, 0.9051, 0.7122], ["O", 0.1763, 0.2778, 0.9581], ["Ta", 0.7727, 0.1671, 0.815], ["Ta", 0.3385, 0.9344, 0.7108], ["O", 0.9954, 0.0137, 0.5209], ["O", 0.81, 0.7383, 0.9377], ["Ta", 0.3355, 0.6245, 0.5833], ["Al", 0.7974, 0.4046, 0.7467], ["O", 0.6934, 0.8197, 0.881], ["Ta", 0.5976, 0.6531, 0.5455], ["O", 0.0914, 0.0997, 0.9975]]}, "structure_after_r2scan": {"lattice_angstrom": [[11.782, 0.0, 0.0], [0.0, 11.782, 0.0], [0.0, 0.0, 31.903]], "sites_fractional": [["Ga", 0.9782, 0.9764, 0.46], ["In", 0.2434, 0.2817, 0.4666], ["Ga", 0.0043, 0.5334, 0.4527], ["In", 0.2587, 0.7396, 0.4686], ["Ga", 0.472, 0.9971, 0.4607], ["In", 0.7774, 0.257, 0.4638], ["Ga", 0.4929, 0.4761, 0.4552], ["In", 0.7326, 0.7761, 0.4635], ["As", 0.1081, 0.3844, 0.4143], ["As", 0.3768, 0.1431, 0.4195], ["As", 0.1226, 0.8695, 0.4204], ["As", 0.3847, 0.6221, 0.4164], ["As", 0.6287, 0.3686, 0.4141], ["As", 0.8878, 0.1201, 0.4138], ["As", 0.5992, 0.8844, 0.4142], ["As", 0.8681, 0.6465, 0.4142], ["Ga", 0.0012, 0.2486, 0.3692], ["In", 0.25, 0.0046, 0.3728], ["Ga", 0.0025, 0.7553, 0.3703], ["In", 0.2494, 0.5012, 0.3689], ["Ga", 0.5047, 0.249, 0.3704], ["In", 0.7479, 0.0003, 0.3691], ["Ga", 0.4967, 0.7476, 0.3691], ["In", 0.7506, 0.5038, 0.369], ["As", 0.1151, 0.125, 0.3231], ["As", 0.385, 0.375, 0.3231], ["As", 0.1151, 0.625, 0.3231], ["As", 0.385, 0.875, 0.3231], ["As", 0.6151, 0.125, 0.3231], ["As", 0.885, 0.375, 0.3231], ["As", 0.6151, 0.625, 0.3231], ["As", 0.885, 0.875, 0.3231], ["Ga", 0.0, 0.0, 0.277], ["In", 0.25, 0.25, 0.277], ["Ga", 0.0, 0.5, 0.277], ["In", 0.25, 0.75, 0.277], ["Ga", 0.5, 0.0, 0.277], ["In", 0.75, 0.25, 0.277], ["Ga", 0.5, 0.5, 0.277], ["In", 0.75, 0.75, 0.277], ["As", 0.1151, 0.375, 0.2308], ["As", 0.385, 0.125, 0.2308], ["As", 0.1151, 0.875, 0.2308], ["As", 0.385, 0.625, 0.2308], ["As", 0.6151, 0.375, 0.2308], ["As", 0.885, 0.125, 0.2308], ["As", 0.6151, 0.875, 0.2308], ["As", 0.885, 0.625, 0.2308], ["Ga", 0.0, 0.25, 0.1846], ["In", 0.25, 0.0, 0.1846], ["Ga", 0.0, 0.75, 0.1846], ["In", 0.25, 0.5, 0.1846], ["Ga", 0.5, 0.25, 0.1846], ["In", 0.75, 0.0, 0.1846], ["Ga", 0.5, 0.75, 0.1846], ["In", 0.75, 0.5, 0.1846], ["As", 0.1151, 0.125, 0.1385], ["As", 0.385, 0.375, 0.1385], ["As", 0.1151, 0.625, 0.1385], ["As", 0.385, 0.875, 0.1385], ["As", 0.6151, 0.125, 0.1385], ["As", 0.885, 0.375, 0.1385], ["As", 0.6151, 0.625, 0.1385], ["As", 0.885, 0.875, 0.1385], ["Ga", 0.0052, 0.9935, 0.0902], ["In", 0.2536, 0.2457, 0.0955], ["Ga", 0.0088, 0.4974, 0.0894], ["In", 0.2469, 0.7526, 0.0926], ["Ga", 0.5004, 0.9997, 0.0944], ["In", 0.7435, 0.2546, 0.092], ["Ga", 0.5099, 0.4945, 0.0922], ["In", 0.761, 0.735, 0.0895], ["As", 0.1436, 0.3821, 0.0479], ["As", 0.3776, 0.1143, 0.0487], ["As", 0.1034, 0.8522, 0.0444], ["As", 0.3921, 0.6253, 0.0487], ["As", 0.6257, 0.3831, 0.0398], ["As", 0.8822, 0.1304, 0.0477], ["As", 0.6231, 0.8777, 0.0498], ["As", 0.8869, 0.6087, 0.0318], ["Ga", 0.038, 0.2382, 0.0097], ["In", 0.2374, 0.9881, 0.0025], ["Ga", 0.9354, 0.7429, 0.9726], ["In", 0.2918, 0.4965, 0.9943], ["Ga", 0.4969, 0.245, 0.0083], ["In", 0.7605, 0.9913, 0.9999], ["Ga", 0.492, 0.7675, 0.0074], ["In", 0.8101, 0.4357, 0.9802], ["O", 0.6579, 0.0984, 0.6537], ["O", 0.5137, 0.0322, 0.5176], ["O", 0.0485, 0.0275, 0.7052], ["O", 0.9086, 0.47, 0.4925], ["Al", 0.8413, 0.9182, 0.7641], ["Al", 0.6565, 0.7841, 0.9341], ["O", 0.3167, 0.6279, 0.9451], ["O", 0.1006, 0.5361, 0.8807], ["Al", 0.9713, 0.2951, 0.8055], ["O", 0.3865, 0.3923, 0.4882], ["O", 0.9958, 0.7651, 0.5458], ["O", 0.1339, 0.8001, 0.8239], ["O", 0.1238, 0.9414, 0.9375], ["O", 0.3931, 0.8768, 0.9708], ["O", 0.7358, 0.6087, 0.6669], ["Ta", 0.9623, 0.4168, 0.6576], ["O", 0.2066, 0.5565, 0.7987], ["O", 0.2776, 0.5454, 0.7156], ["Ta", 0.4895, 0.0082, 0.9415], ["O", 0.2107, 0.6226, 0.6197], ["O", 0.9114, 0.8992, 0.981], ["O", 0.1385, 0.136, 0.4781], ["Ta", 0.0977, 0.1847, 0.7174], ["Ta", 0.571, 0.9097, 0.8491], ["O", 0.7105, 0.8522, 0.6509], ["Ta", 0.6489, 0.3031, 0.8914], ["O", 0.1554, 0.1288, 0.5763], ["Ta", 0.6429, 0.2576, 0.666], ["O", 0.264, 0.7791, 0.6827], ["O", 0.6216, 0.6267, 0.6016], ["Al", 0.9149, 0.8836, 0.5367], ["O", 0.4589, 0.8653, 0.7285], ["O", 0.7929, 0.7916, 0.7885], ["O", 0.1468, 0.1143, 0.7739], ["O", 0.6898, 0.3353, 0.9452], ["O", 0.4657, 0.8593, 0.8951], ["O", 0.4568, 0.0043, 0.8204], ["O", 0.0141, 0.6229, 0.7953], ["O", 0.5645, 0.9387, 0.5892], ["O", 0.3913, 0.3319, 0.9709], ["O", 0.0028, 0.2652, 0.7517], ["O", 0.3246, 0.9481, 0.5706], ["Ta", 0.3813, 0.2277, 0.7248], ["O", 0.9753, 0.9393, 0.7856], ["Ta", 0.1922, 0.6311, 0.6798], ["O", 0.2891, 0.4497, 0.5689], ["O", 0.8702, 0.4208, 0.7045], ["O", 0.7745, 0.2026, 0.8792], ["O", 0.0456, 0.5281, 0.5543], ["O", 0.0236, 0.2766, 0.8883], ["O", 0.1777, 0.1378, 0.6521], ["O", 0.0569, 0.7218, 0.9351], ["Ta", 0.4583, 0.1587, 0.8373], ["O", 0.7641, 0.609, 0.5407], ["O", 0.2136, 0.8849, 0.7575], ["Al", 0.0049, 0.0072, 0.9614], ["O", 0.5351, 0.0606, 0.8881], ["O", 0.8313, 0.6329, 0.8502], ["O", 0.4219, 0.6033, 0.636], ["Al", 0.8263, 0.7556, 0.8814], ["O", 0.2418, 0.6812, 0.5394], ["O", 0.5527, 0.1228, 0.9745], ["O", 0.7755, 0.287, 0.6346], ["O", 0.345, 0.0958, 0.9394], ["O", 0.9202, 0.0788, 0.9276], ["O", 0.6354, 0.2028, 0.4896], ["Ta", 0.5762, 0.5724, 0.6535], ["Al", 0.4171, 0.3861, 0.543], ["O", 0.9414, 0.7758, 0.6475], ["O", 0.6148, 0.215, 0.8283], ["Al", 0.5818, 0.1653, 0.5369], ["O", 0.5347, 0.7142, 0.9534], ["O", 0.3216, 0.0726, 0.7245], ["O", 0.9331, 0.4347, 0.8287], ["O", 0.8101, 0.2891, 0.788], ["Ta", 0.2246, 0.0169, 0.6133], ["Ta", 0.048, 0.1657, 0.5247], ["O", 0.559, 0.8024, 0.8037], ["O", 0.9288, 0.1555, 0.8304], ["O", 0.8065, 0.919, 0.5724], ["Ta", 0.309, 0.256, 0.9278], ["O", 0.0954, 0.3623, 0.6135], ["O", 0.7594, 0.518, 0.7722], ["Al", 0.142, 0.4163, 0.5658], ["Ta", 0.4582, 0.8924, 0.5459], ["O", 0.1408, 0.5081, 0.9582], ["O", 0.6979, 0.0006, 0.8382], ["O", 0.3062, 0.1913, 0.8585], ["O", 0.3492, 0.3956, 0.8149], ["O", 0.1167, 0.3519, 0.8158], ["O", 0.9024, 0.4713, 0.9171], ["O", 0.5826, 0.416, 0.6522], ["O", 0.8614, 0.8815, 0.4838], ["Al", 0.0762, 0.5017, 0.8265], ["O", 0.2392, 0.3728, 0.8933], ["O", 0.5522, 0.6598, 0.7087], ["O", 0.1398, 0.3136, 0.5262], ["Ta", 0.4929, 0.7224, 0.7583], ["Al", 0.2431, 0.322, 0.8413], ["O", 0.5836, 0.5685, 0.4888], ["O", 0.8927, 0.4851, 0.6118], ["O", 0.4733, 0.5236, 0.5557], ["Ta", 0.1046, 0.8524, 0.8895], ["Ta", 0.1663, 0.7076, 0.7778], ["O", 0.4195, 0.3877, 0.7355], ["O", 0.7777, 0.0529, 0.7675], ["O", 0.7009, 0.1329, 0.5728], ["Ta", 0.1206, 0.9743, 0.7976], ["O", 0.2287, 0.2794, 0.7171], ["O", 0.4855, 0.2753, 0.8898], ["Ta", 0.8523, 0.6425, 0.7835], ["O", 0.6825, 0.2937, 0.7196], ["Al", 0.1731, 0.6261, 0.9221], ["O", 0.8748, 0.6743, 0.7269], ["Al", 0.3839, 0.7589, 0.9285], ["Ta", 0.7064, 0.9823, 0.612], ["Ta", 0.0575, 0.3982, 0.9243], ["O", 0.3371, 0.9736, 0.6531], ["O", 0.4837, 0.2627, 0.5575], ["O", 0.9481, 0.8383, 0.8773], ["O", 0.9164, 0.2227, 0.5031], ["O", 0.4941, 0.5712, 0.7843], ["Ta", 0.3585, 0.4972, 0.771], ["O", 0.7003, 0.434, 0.8669], ["O", 0.1039, 0.9242, 0.6269], ["Al", 0.9222, 0.1697, 0.8873], ["O", 0.2419, 0.7618, 0.8963], ["Al", 0.0901, 0.6617, 0.5333], ["O", 0.8745, 0.0289, 0.6389], ["O", 0.638, 0.9263, 0.952], ["O", 0.4287, 0.1999, 0.7816], ["Al", 0.0763, 0.2139, 0.619], ["O", 0.1351, 0.9918, 0.8562], ["O", 0.3345, 0.7025, 0.7685], ["O", 0.7888, 0.3607, 0.5528], ["Al", 0.8393, 0.4903, 0.8669], ["O", 0.964, 0.3367, 0.9714], ["O", 0.9561, 0.1984, 0.584], ["O", 0.6146, 0.7894, 0.5195], ["O", 0.3911, 0.8723, 0.4894], ["O", 0.1013, 0.7063, 0.7247], ["Al", 0.8099, 0.2359, 0.5834], ["O", 0.0072, 0.2535, 0.6702], ["O", 0.0632, 0.5284, 0.6753], ["O", 0.4475, 0.7311, 0.5631], ["Ta", 0.971, 0.9381, 0.6653], ["Ta", 0.8707, 0.4931, 0.549], ["O", 0.1056, 0.631, 0.479], ["O", 0.4775, 0.2196, 0.6797], ["Ta", 0.8106, 0.7443, 0.6771], ["O", 0.8613, 0.8882, 0.7104], ["O", 0.1708, 0.2715, 0.9545], ["Ta", 0.7637, 0.1463, 0.8138], ["Ta", 0.3216, 0.916, 0.7086], ["O", 0.0033, 0.0022, 0.5204], ["O", 0.7991, 0.7274, 0.937], ["Ta", 0.3401, 0.6088, 0.5825], ["Al", 0.7791, 0.385, 0.7459], ["O", 0.6808, 0.8035, 0.8792], ["Ta", 0.6, 0.6397, 0.541], ["O", 0.0878, 0.0938, 0.9947]]}, "definitions": "The barrier for holes is the channel's valence edge less the insulator's, and that for electrons is the insulator's conduction edge less the channel's. By our own rule, the glass's valence edge passes over one filled level for every 20 anions, which in oxides usually puts it 0.2 to 0.7 eV under the highest, and with nitrogen can put it further. Its conduction edge passes over up to as many empty levels that are spread over fewer than ten atoms.", "run_times": ["r²SCAN and HSE06 on the channel's crystal in our DFT code (8 atoms): 279 s on 16 vCPUs (AMD EPYC).", "melt, quench and vibrations of the glass with PET-MAD, 6 runs (105 atoms): 1,544 to 1,998 s each on 4 vCPUs (AMD EPYC, Intel Xeon).", "r²SCAN relaxation of the glass in our DFT code, 6 runs (105 atoms): 143 to 488 s each on 16 vCPUs (AMD EPYC).", "levels of the glass in our DFT code, once with HSE06 and twice with dielectric-dependent PBE0, 6 runs (105 atoms): 181 to 343 s each on 16 vCPUs (AMD EPYC).", "melt and quench of the insulator on the channel with PET-MAD, 10 runs (249 atoms): 1,349 to 2,766 s each on 16 vCPUs (AMD EPYC).", "r²SCAN relaxation of the stack in our DFT code, 10 runs (249 atoms): 269 to 1,065 s each on 16 vCPUs (AMD EPYC, Intel Xeon)."]}